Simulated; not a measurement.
{"formula": "Rb3ZnMn2F9", "space_group": "P-3m1", "property": "refractive index and optical absorption", "method": {"name": "r²SCAN+U by independent particles, moved to HSE06's gap, without excitons, local fields, phonons or spin–orbit coupling", "program": "dft", "known_error": "We have no test on magnets, and in our tests on 54 other crystals with direct gaps over 1.2 eV, it missed the refractive index measured below the gap by 3% on average."}, "notes": ["In a magnet one shift for all transitions is crude, and those within an ion's own shell, which colour many such crystals, are missing.", "The onsets share the error of HSE06's gap. We have no test on such salts of divalent manganese, and in our tests on ten ionic halides without moments, to which it gave 4 to 6 eV, HSE06 was 1.1 to 2.6 eV narrower than the measured band gap.", "The remaining notes are on the crystal's structure and ground state.", "In our tests on five chlorides and bromides, the gap in r²SCAN with a U was up to 1.5 eV too narrow. We have tested no fluoride, whose gap may be several eV too narrow.", "r²SCAN+U can choose the wrong magnetic order, or give one to a crystal that really has none."], "values": {"refractive_index_at_long_wavelengths": 1.51, "electronic_permittivity": 2.29, "refractive_index_at_589_nm": 1.52, "birefringence_at_long_wavelengths": 0.0, "birefringence_at_589_nm": 0.0, "abbe_number": 79, "onset_of_direct_absorption_at_1_per_μm_eV": 5.91, "onset_above_band_gap_eV": 0.69, "onset_of_direct_absorption_at_10_per_μm_eV": 7.89, "direct_absorption_at_589_nm_per_μm": 0, "efficiency_of_an_ideal_solar_cell_0.5_μm_thick_by_direct_absorption_percent": 0.0}, "structure": {"cell": {"a": 5.932, "c": 7.269}, "sites": [["Rb", "1a", 0, 0, 0], ["Rb", "2d", "1/3", "2/3", 0.3339], ["Zn", "1b", 0, 0, 0.5], ["Mn", "2d", "1/3", "2/3", 0.8287], ["F", "3e", 0.5, 0, 0], ["F", "6i", 0.1631, 0.8369, 0.662]], "relaxed_in": "r²SCAN+U (U = 1.7 eV on Mn)", "starting_structure": "a calculated one from the Alexandria database"}, "ground_state": {"method": "r²SCAN+U", "program": "dft", "energy_above_hull_meV_per_atom": 0, "magnetic_order": "antiferromagnetic"}, "notes_on_the_results": {"notes": ["Every transition is moved up by 1.10 eV, which makes the least direct gap 5.24 eV, as in HSE06. That is also its band gap, to within 0.02 eV.", "The transition across r²SCAN+U's least direct gap, at Γ, is weak: its Kane energy 2|p|²/m is 0.07 eV, as a mean over polarisations (0.11 across c and 0.00 along c). That is summed over the 2 transitions within about 0.03 eV of the lowest. The first transition at that point whose mean Kane energy is 1 eV or more lies 2.64 eV higher.", "Direct absorption that is under 1 per μm, but can still matter in a thick piece, begins at the least direct gap of 5.24 eV.", "Some polarisation reaches 1 per μm at 5.81 eV, and at 6.25 eV all of them do, a spread of 0.44 eV. By axis, it is first reached at 5.81 eV across c and 6.25 eV along c.", "Up to 12 eV, the mean ε₂, smoothed by 0.1 eV, has peaks of 0.29 at 7.1 eV, 0.90 at 9.3 eV and 2.2 at 10.1 eV."]}, "run_times": {"this_property": ["HSE06 single point with band energies (15 atoms, 36 k-points, bands at 3 k-points, spin-polarised): 54 s on 16 vCPUs (Intel Xeon).", "r²SCAN+U single point with independent-particle optics (15 atoms, 240 k-points, 123 bands, k·p interpolation between the k-points, spin-polarised): 85 s on 16 vCPUs (Intel Xeon).", "r²SCAN+U single point with independent-particle optics (15 atoms, 240 k-points, 1 k-point for the optics, 37 empty bands, spin-polarised): 38 s on 16 vCPUs (Intel Xeon).", "Together these used 47 vCPU-minutes."]}}